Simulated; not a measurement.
{"series": "Pt(CH2CHCH2)2*, on the clean faces of conductors", "what_changes": "the face", "about": "These values are gathered from the members' own records, and the series may have further members that aren't given here. A pair of members is compared in the methods that have both. The methods disagree on it if two put it in opposite orders, each by more than any stated margin, and it's otherwise too close to tell if one is within that margin. Signs are counted likewise. A percentage is null where the mean size is within the margin. Agreement between methods doesn't show that they're right.", "quantities": [{"quantity": "the energy of Pt(CH2CHCH2)2(g) → Pt(CH2CHCH2)2*, in eV", "methods_and_checks": ["Plane-wave PAW DFT. rev-vdW-DF2 made the structures and vibrations, from starts that learned potentials proposed, and r²SCAN+rVV10, optB88-vdW and RPBE are single points on those structures. optB88-vdW is close kin to rev-vdW-DF2, so their agreement shows little, and RPBE has no dispersion, so it binds large fragments too weakly. A star marks what is adsorbed. Each fragment is alone in its cell on a clean face, where a film that grows is crowded and rough. Energies are electronic, with no zero-point energy unless they say so. Against 9 binding energies of H, O and small molecules on Ru, Rh and Ir, derived from measurements, the mean absolute error was 0.33 eV (29% of the mean size) in rev-vdW-DF2, 0.49 (43%) in r²SCAN+rVV10, 0.33 (29%) in optB88-vdW and 0.29 (25%) in RPBE. In rev-vdW-DF2, all of them were too strong. RPBE's error is mostly that of NH₃ and two alkanes, which it binds too weakly or not at all. In rev-vdW-DF2, 7 differences between them of over 0.2 eV (0.61 on average) were 25% off, and 100% had the right sign. So rev-vdW-DF2 missed our pass mark (0.2 eV and 25%, with differences under 50% off and 85% right in sign). Trends between faces are barely tested. No measured case had a halogen, a precursor or a large ligand, or was on Mo or a compound. In all 26 whole reactions that were checked against tabulated enthalpies (of metal halides, carbonyls and RuO₄), all four methods put the way from the gaseous precursor to the film too far uphill, by a mean 1.6 to 1.9 eV a molecule (47% to 57% of the mean size). Their spread doesn't show this error, and how it's shared among the steps is unknown."], "members": [{"member": "Pt(111)", "rev-vdW-DF2": -3.27, "r²SCAN+rVV10": -3.84, "optB88-vdW": -3.29, "RPBE": -1.2}, {"member": "PtSi(011)", "rev-vdW-DF2": -3.88, "r²SCAN+rVV10": -4.45, "optB88-vdW": -3.94, "RPBE": -2.41}], "agreement": {"margin": 0.05, "all methods but RPBE": {"on_each_member's_sign": {"agree": 2, "disagree": 0}, "on_each_pair's_order": {"agree": 1, "disagree": 0}}, "all methods": {"on_each_member's_sign": {"agree": 2, "disagree": 0}, "on_each_pair's_order": {"agree": 1, "disagree": 0}}, "r²SCAN+rVV10 against rev-vdW-DF2": {"on_each_member's_sign": {"agree": 2, "disagree": 0}, "on_each_pair's_order": {"agree": 1, "disagree": 0}, "mean_difference": -0.57, "mean_absolute_difference_as_percent_of_the_mean_size": 15.9, "mean_absolute_difference_in_changes_between_members_as_percent_of_their_mean_size": 0.0}, "optB88-vdW against rev-vdW-DF2": {"on_each_member's_sign": {"agree": 2, "disagree": 0}, "on_each_pair's_order": {"agree": 1, "disagree": 0}, "mean_difference": -0.04, "mean_absolute_difference_as_percent_of_the_mean_size": 1.1, "mean_absolute_difference_in_changes_between_members_as_percent_of_their_mean_size": 6.6}, "RPBE against rev-vdW-DF2": {"on_each_member's_sign": {"agree": 2, "disagree": 0}, "on_each_pair's_order": {"agree": 1, "disagree": 0}, "mean_difference": 1.77, "mean_absolute_difference_as_percent_of_the_mean_size": 49.5, "mean_absolute_difference_in_changes_between_members_as_percent_of_their_mean_size": 98.4}}}]}